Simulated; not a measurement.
{"formula": "La5P4S", "space_group": "I4/mmm", "property": "orbital make-up of the electronic states", "method": {"name": "r²SCAN+rVV10, with Löwdin's projections of the states", "program": "our DFT code", "known_error": "In our tests on 61 crystals, our DFT code and VASP agreed within 0.05 eV on a centre and 1 point on a share nine times in ten, but another choice of orbitals often changes a share by 10 to 60% of itself, and typically moves a centre by 0.1 eV, or by 0.3 for an early metal's d and 0.7 for a metal's p."}, "notes": ["Our DFT code projects the states on free atoms' orbitals, made orthogonal by Löwdin's method, and our own script averages over energy, so counts and shares are approximate.", "A shell's centre is the mean energy of the middle 80% of its filled states, over all its element's atoms, and its marks are the means around their 10% and 90% points. Its count includes its share of the bonds, so a formally empty shell has one too.", "Energies are from the Fermi level, and states are counted down to −12 eV, or −17 for La 5d, P 3p and S 3p. A shell may have gaps between its marks, so its centre is a mean and needn't be a level. Weight in a distant band can pull a mark far out, and the centre too.", "Densities of states are of both spins, and are converged to about 5%, except beside narrow peaks and in dips. Those at the Fermi level are averaged over about 0.1 eV, so beside a steep edge they take in its tail.", "The rest of the states lies in shells that aren't named, such as most elements' outer s, or in no orbital, as between the atoms. Most metals' empty p shells aren't projected on, so their neighbours' counts and shares take in part of that weight.", "The d shell of La is wide enough to take in part of the neighbours' states, so its weight in the filled states and at the Fermi level can be too high.", "The f shell of La is empty in the free atom, so its count is mixed in from other states, and its weight in the filled states and at the Fermi level depends much on the projection."], "values": {"filled_shells": {"La 5d": {"electrons_per_atom": 1.9, "centre_eV": null, "lower_mark_eV": null, "upper_mark_eV": -1.1}, "La 4f": {"electrons_per_atom": 0.2, "centre_eV": -2.08, "lower_mark_eV": -5.3, "upper_mark_eV": -0.9}, "P 3p": {"electrons_per_atom": 3.9, "centre_eV": -2.22, "lower_mark_eV": -3.2, "upper_mark_eV": -1.5}, "S 3p": {"electrons_per_atom": 4.6, "centre_eV": -4.32, "lower_mark_eV": -4.9, "upper_mark_eV": -3.6}}, "states_at_the_fermi_level_per_eV_per_atom": 0.21, "mean_states_per_eV_per_atom_in_ranges_from_the_fermi_level": {"−1.5 to 0 eV": 0.2, "−0.3 to 0 eV": 0.18, "0 to 0.3 eV": 0.27, "0 to 1.5 eV": 0.54}, "shares_at_the_fermi_level_percent": {"La 5d": 75, "P 3p": 10, "La 4f": 10, "S 3p": 1, "the rest": 4}, "states_at_the_fermi_level_per_eV_per_atom_of_its_element": {"La 5d": 0.31, "La 4f": 0.04, "P 3p": 0.054, "S 3p": 0.031}}, "structure": {"cell": {"a": 4.252, "c": 30.06}, "sites": [["La", "2a", 0, 0, 0], ["La", "4e", 0, 0, 0.2003], ["La", "4e", 0, 0, 0.3987], ["P", "4e", 0, 0, 0.0977], ["P", "4e", 0, 0, 0.3006], ["S", "2b", 0, 0, 0.5]], "relaxed_in": "r²SCAN+rVV10", "starting_structure": "a calculated one from the Alexandria database"}, "ground_state": {"method": "r²SCAN+rVV10", "program": "our DFT code", "energy_above_hull_meV_per_atom": 14, "magnetic_order": "none"}, "notes_on_the_results": {"notes": ["Part of La 5d lies far down, among the s bands, which pull its lower mark down to −8.8 eV, and can pull its centre too, which comes out at −3.02 eV, so neither is given as a value.", "Within 1.5 eV of the Fermi level the density of states, per eV and atom and averaged over about 0.1 eV, is highest (1.03) at the upper end of that range. Within 1.5 eV of the Fermi level it is lowest (0.035) at −0.80 eV.", "The remaining notes are on the crystal's structure and ground state.", "Another structure of this formula, one from Alexandria in space group Immm, lies 10 meV per atom below the crystal."]}, "run_times": {"this_property": ["Our DFT code, r²SCAN+rVV10 single point with density of states (10 atoms, 9×9×9 k-mesh, 16×16×16 k-mesh for the density of states): 48 s on 16 vCPUs (AMD EPYC)."]}}